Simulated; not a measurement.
{"formula": "KCuF3", "space_group": "I4/mcm", "property": "the electronic and static permittivities, Born charges and optical vibrations at Γ", "method": {"name": "the dielectric response, starting from the crystal as relaxed in PBE+D3", "program": "our DFT code", "run_in": "PBE+D3", "as_run": ["Our DFT code calculated the response to a field and the vibrations at Γ by perturbation theory in PBE+D3, for the relaxed crystal, in its magnetic order."], "by_quantity": ["birefringence: PBE+D3, of the electrons alone, at long wavelengths; in size", "refractive index: PBE+D3, of the electrons alone, at long wavelengths"], "in_general": "Perturbation theory gives the electronic permittivity and, except in most magnets, the Born charges. Where it can't take the ground state's functional, another stands in. Harmonic vibrations give the ions' part. Against measurements, r²SCAN's electronic permittivity was typically 5% off (HSE06's 2%), at worst 31% high or 66% low, and the top frequency 3%. Across 120 crystals, r²SCAN's static permittivity was typically 4% off below 20, and 21% above. Our DFT code gives the electrons' response and force constants. A repeat uses VASP. Our own scripts take slopes where runs give only forces or Berry phases, impose symmetry and sum rules, find the modes, and apply Gonze and Lee's formulas.", "caveats": ["In our tests r²SCAN's ε∞ was 7% above measurement in GaAs, but 29% in Cu₂O, whose band edge has d states."]}, "notes": ["Our DFT code calculated the response to a field and the vibrations at Γ by perturbation theory in PBE+D3, for the relaxed crystal, in its magnetic order."], "caution": "Some of these results are doubtful; see the notes after them.", "values": {"electronic_permittivity": 12.04, "static_permittivity": 16.4, "refractive_index": 3.47, "birefringence": 0.271, "lowest_optical_vibration_at_Γ_in_cm⁻¹": 52, "highest_vibration_at_Γ_without_the_longitudinal_shift_in_cm⁻¹": 459, "highest_vibration_at_Γ_with_the_longitudinal_shift_in_cm⁻¹": 477}, "structure": {"cell": {"a": 5.871, "c": 7.903}, "sites": [["K", "4a", 0, 0, 0.25], ["Cu", "4d", 0, 0.5, 0], ["F", "4b", 0, 0.5, 0.25], ["F", "8h", 0.231, 0.731, 0]], "relaxed_in": "PBE+D3", "starting_structure": "a measured one from the Crystallography Open Database"}, "notes_on_the_results": {"notes": ["Electronic permittivity ε∞, with the ions held: 12.66 in the plane of a and b and 10.81 along c, with a mean of 12.04. Well below the gap and above the vibrations, the mean gives a refractive index of 3.470, and the birefringence is 0.271, with the lower index for a field along c. In PBE+D3, whose gaps are usually too narrow, the least direct gap is only 0.36 eV, so the index and the figures that follow from it may be too large. In our tests r²SCAN's ε∞ was 7% above measurement in GaAs, but 29% in Cu₂O, whose band edge has d states.", "Born charges in e, as means over directions: K +1.22, Cu +1.99 (principal values +0.91, +2.32 and +2.73), F1 −1.03 (principal values −1.96, −0.57 and −0.57), F2 −1.09 (principal values −1.65, −0.83 and −0.78).", "Static permittivity, with the ions free and the cell held: 17.1 in the plane of a and b and 15.1 along c, with a mean of 16.4. Of the 4.38 that the ions add to the mean, 1.69 comes from the vibration at 121 cm⁻¹ (kinetic energy 74% K, 14% F and 12% Cu), 0.70 from that at 122 cm⁻¹ (75% K and 15% Cu) and 0.49 from that at 188 cm⁻¹ (59% Cu and 41% F). The polar vibrations' mean frequency, weighted by what each adds and taken over inverse squares, is 150 cm⁻¹.", "Optical vibrations at Γ, without the longitudinal shift, run from 52 to 459 cm⁻¹, and number 27. The lowest one's kinetic energy is 99% F, and the highest one's 84% F and 16% Cu. With the field that a long polar wave brings, the highest frequency in any direction is 477 cm⁻¹."], "on_the_method": {"caveats": ["In PBE+D3, whose gaps are usually too narrow, the least direct gap is only 0.36 eV, so the index and the figures that follow from it may be too large."]}}, "run_times": {"this_calculation": ["Our DFT code, PBE+D3 DFPT Γ-point phonons, permittivity and Born charges with their ground state (20 atoms, 150 k-points, 800-point k-mesh for the field's response in a reduced basis, spin-polarised): 17 min on 16 vCPUs (AMD EPYC)."]}}